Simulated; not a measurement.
{"formula": "ZnBeTe2", "space_group": "Pmn2_1", "property": "point defect", "of": {"defect": "Zn on Te's site", "site": ["Te", "2a", 0, 0.1013, 0.3837]}, "method": {"name": "HSE06 supercell at one k-point, with the atoms held where r²SCAN+rVV10 left them after a search in PBEsol, and corrected for its size", "program": "VASP 6.6.1, with our DFT code for the band gap and the permittivities, and pydefect 0.10.1 for the correction"}, "notes": ["Charges from +2 to −4 were calculated, in a supercell of 48 atoms whose images lie 9.9 Å apart. There, at one mean-value k-point, away from Γ, VASP relaxed 23 defect structures with PBEsol, and then, with r²SCAN+rVV10, the best at each charge that the defect held. A relaxation stops, often at its first step in the second functional, once it is predicted to gain under 4 meV more in the first or 8 meV in the second, and that gain is counted. One that runs out of steps may have up to 50 meV left. The size correction (after Kumagai and Oba) uses a static permittivity of 9.0 to 9.3 by axis. Of two sites it is on the one that is lowest at a charge of −4, by 0.63 eV in PBEsol. Its other charges were started only there, and on another site its levels may differ.", "Only the nearest neighbours are listed, so longer bonds may be left out.", "The remaining notes are on the crystal's structure and ground state.", "The gap in r²SCAN+rVV10 is typically 20 to 30% too narrow, by our tests.", "With spin–orbit coupling a gap in r²SCAN+rVV10 is usually too narrow, so it needn't be nearer the real one than the gap without."], "caution": "Some of these results are doubtful; see the notes after them.", "structure": {"cell": {"a": 4.121, "b": 7.19, "c": 6.796}, "sites": [["Zn", "2a", 0, 0.0901, 0], ["Be", "2a", 0, 0.4222, 0.4972], ["Te", "2a", 0, 0.1013, 0.3837], ["Te", "2a", 0, 0.4316, 0.8623]], "relaxed_in": "r²SCAN+rVV10", "starting_structure": "a calculated one from the Alexandria database"}, "values": {"host_band_gap_eV": 2.57, "stable_charges": [2, 1, 0, -1, -2], "transition_levels": [{"charges": "+2/+1", "above_valence_band_eV": 0.51, "below_conduction_band_eV": 2.06}, {"charges": "+1/0", "above_valence_band_eV": 0.89, "below_conduction_band_eV": 1.68}, {"charges": "0/-1", "above_valence_band_eV": 1.29, "below_conduction_band_eV": 1.28}, {"charges": "-1/-2", "above_valence_band_eV": 2.01, "below_conduction_band_eV": 0.56}]}, "ground_state": {"method": "r²SCAN+rVV10", "program": "our DFT code", "energy_above_hull_meV_per_atom": 24, "magnetic_order": "none"}, "notes_on_the_results": {"notes": ["VASP then ran HSE06 on six of the defect's structures and on the perfect cell, with the atoms held. Those are the states that were stable in r²SCAN or might become so, and the hybrid hasn't tested any other charge. The valence-band top is the perfect cell's highest level, moved by r²SCAN's step from its k-point to the true top, and the gap of 2.6 eV is HSE06's by our DFT code. These values leave out spin–orbit coupling, which narrows the ground state's gap by 0.25 eV.", "As the Fermi level rises through the gap, the defect's charge goes from +2 to +1, then 0, then −1, then −2. (+2/+1) lies 0.51 eV above the valence-band top and 2.06 eV below the conduction-band bottom. (+1/0) lies 0.89 eV above the valence-band top and 1.68 eV below the conduction-band bottom. (0/−1) lies 1.29 eV above the valence-band top and 1.28 eV below the conduction-band bottom. (−1/−2) lies 2.01 eV above the valence-band top and 0.56 eV below the conduction-band bottom.", "Counting from the valence-band top, the study from r²SCAN+rVV10's energies, in the same gap, has (+2/+1) at 0.38 eV; (+1/0) at 0.70 eV; (0/−1) at 1.22 eV; (−1/−2) at 1.88 eV.", "At a charge of −2, it has 1 Be at 2.15 Å and 3 Zn at 2.37 to 2.44 Å, where Te had 1 Be at 2.43 Å and 3 Zn at 2.60 Å, and lies 0.6 Å off the site, and one Zn atom has moved 1.3 Å towards the defect's site. At a charge of −1, with one unpaired electron and 70% of the atoms' spin on two Zn and one Be, it has 1 Be at 2.27 Å and 3 Zn at 2.40 to 2.56 Å, where Te had 1 Be at 2.43 Å and 3 Zn at 2.60 Å, and lies 0.4 Å off the site, and one Zn atom has moved 1.0 Å off its site. At a charge of 0, it has 1 Be at 2.37 Å and 3 Zn at 2.52 Å, where Te had 1 Be at 2.43 Å and 3 Zn at 2.60 Å, and lies 0.3 Å off the site, and 2 Zn atoms have moved 0.8 Å off their sites. At a charge of +1, with one unpaired electron and 52% of the atoms' spin on one Be and one Zn, it has 1 Be at 2.32 Å and 2 Zn at 2.59 Å, where Te had 1 Be at 2.43 Å and 3 Zn at 2.60 Å (of which 1 Zn is now 3.39 Å away), and lies 0.4 Å off the site. At a charge of +2, it has 1 Be at 2.57 Å and 2 Zn at 2.67 Å, where Te had 1 Be at 2.43 Å and 3 Zn at 2.60 Å (of which 1 Zn is now 3.86 Å away), and lies 0.8 Å off the site.", "HSE06 often makes so wide a gap too narrow, by a few tenths of an eV or, in the widest, by over 2 eV, so levels may lie further from one edge or both than is given, and one just inside the true gap may be missed."], "on_the_method": {"known_error": "This sort of defect wasn't checked systematically, but donors' levels deeper than 0.1 eV were 0.3 eV from measured ones on average, and anion vacancies' 0.5 eV."}}, "run_times": {"this_property": ["Our DFT code, r²SCAN single point, 2 runs (8 atoms): 4 s (54 k-points) and 10 s (180 k-points) on 4 vCPUs (AMD EPYC).", "Our DFT code, r²SCAN single point with band energies, 4 runs (8 atoms, 54 k-points): from 6 s (bands at 7 k-points) to 14 s (bands at 78 k-points) on 4 vCPUs (AMD EPYC), summing to 34 s.", "Our DFT code, HSE06 single point with band energies (8 atoms, 54 k-points, bands at 3 k-points): 48 s on 16 vCPUs (AMD EPYC).", "Our DFT code, r²SCAN single point with band energies (8 atoms, 108 k-points, bands at 4 k-points): 16 s on 4 vCPUs (AMD EPYC).", "Our DFT code, r²SCAN DFPT Γ-point phonons, permittivity and Born charges with their ground state (8 atoms, 72 k-points, further k-points of its own for the field's response): 38 s on 16 vCPUs (AMD EPYC).", "pydefect, finite-size charge corrections, 39 runs: 2 to 3 s each on 4 vCPUs, summing to 82 s.", "Its runs, timed or not, include those on the perfect crystal, and the semilocal search for the defect's structures."]}}